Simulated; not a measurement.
{"formula": "Tl3I2Br", "space_group": "Immm", "property": "band gap under pressure", "method": {"name": "r²SCAN+rVV10, from cells of slightly less and more volume with the shape and atoms relaxed, at 0 K", "program": "dft", "known_error": "In our tests of r²SCAN on nine mostly stiff crystals without moments, the gap's dE/d ln V was on average 1.0 eV from the measured one and its dE/dP 7 meV per GPa, though a soft crystal's error per GPa can be many times that."}, "notes": ["The slopes leave out spin–orbit coupling, which can change them.", "The remaining notes are on the crystal's structure and ground state.", "Without spin–orbit coupling, the gap in r²SCAN+rVV10 of a halide of Tl or Pb is typically about 10% too narrow.", "With spin–orbit coupling a gap in r²SCAN+rVV10 is usually too narrow, so it needn't be nearer the real one than the gap without."], "structure": {"cell": {"a": 4.849, "b": 6.85, "c": 14.432}, "sites": [["Tl", "2a", 0, 0, 0], ["Tl", "4i", 0, 0, 0.3456], ["I", "4j", 0.5, 0, 0.172], ["Br", "2d", 0.5, 0, 0.5]], "relaxed_in": "r²SCAN+rVV10", "starting_structure": "a calculated one from the Alexandria database"}, "values": {"gap_slope_with_pressure_meV_per_GPa": -200, "gap_slope_with_log_volume_eV": 3.87, "least_direct_gap_slope_with_log_volume_eV": 3.62, "hydrostatic_bulk_modulus_GPa": 19.4}, "ground_state": {"method": "r²SCAN+rVV10", "program": "dft", "energy_above_hull_meV_per_atom": 30, "band_gap_eV": 2.21, "band_gap_with_spin_orbit_eV": 1.9, "magnetic_order": "none"}, "notes_on_the_results": {"notes": ["With 2% less and more volume (steps of 0.02 in ln V), and the shape and atoms relaxed, the pressure changes by +0.41 and −0.37 GPa, which is a bulk modulus of 19.4 GPa. Each 1% of volume changes a by 0.26%, b by 0.35% and c by 0.39%.", "The r²SCAN+rVV10 gap changes by −80 meV when squeezed and by +75 meV when stretched, so dE/d ln V is 3.87 eV and dE/dP is −199.7 meV per GPa.", "The least direct gap changes by −74 meV when squeezed and by +71 meV when stretched, so its dE/d ln V is 3.62 eV and its dE/dP is −187.2 meV per GPa."]}, "run_times": {"this_property": ["r²SCAN+rVV10 relaxation in a fixed cell, 6 runs (6 atoms, 160 k-points): from 4 s (1 step) to 12 s (2 steps) on 16 vCPUs, summing to 48 s.", "r²SCAN+rVV10 single point with band energies, 3 runs (6 atoms, 48 k-points, bands at 26 k-points): 8 to 12 s each on 4 vCPUs (Intel Xeon), summing to 29 s.", "Together these used 15 vCPU-minutes."]}}